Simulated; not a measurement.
{"formula": "Ba4Ag2O", "space_group": "P2_1/m", "property": "band gap", "method": {"name": "HSE06, without phonons or spin–orbit coupling", "program": "dft", "known_error": "In our tests HSE06 closed several narrow gaps, of up to 0.3 eV, and an optical one of 0.75 eV. A zero can also be false where the real crystal has a lower symmetry."}, "notes": ["The calculation keeps the crystal's symmetry, so it could miss a gap that needs orbitals or charges to order, or atoms to pair."], "values": {"band_gap_eV": 0.0}, "structure": {"cell": {"a": 7.766, "b": 8.067, "c": 9.294, "beta": 106.94}, "sites": [["Ba", "2e", 0.065, 0.25, 0.3656], ["Ba", "2e", 0.0899, 0.25, 0.9234], ["Ba", "4f", 0.4778, 0.0142, 0.2505], ["Ag", "2e", 0.7112, 0.25, 0.0466], ["Ag", "2e", 0.7442, 0.25, 0.5654], ["O", "2e", 0.2602, 0.25, 0.1947]], "relaxed_in": "r²SCAN", "starting_structure": "a calculated one from the Alexandria database"}, "ground_state": {"method": "r²SCAN", "program": "dft", "energy_above_hull_meV_per_atom": 39, "band_gap_eV": 0.0, "magnetic_order": "none"}, "run_times": {"this_property": ["HSE06 single point with band energies (14 atoms, 30 k-points, bands at 13 k-points): 30 s on 32 vCPUs (AMD EPYC).", "HSE06 single point (14 atoms, 30 k-points): 22 s on 32 vCPUs (AMD EPYC).", "Together these used 28 vCPU-minutes."]}}